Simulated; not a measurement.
{"formula": "KCoF3", "space_group": "Pm-3m", "property": "an insulator's onset of absorption, refractive index and limiting solar efficiency", "method": {"name": "an absorption spectrum, starting from the crystal as relaxed in r²SCAN+U (U = 2.3 eV on Co)", "program": "dft", "settings": {"gap": "own", "wavelength": 589, "thickness": 500}, "run_in": "r²SCAN+U", "by_quantity": ["optical gap: r²SCAN+U with independent particles and r²SCAN+U's gap, where absorption reaches 1 per μm", "birefringence: r²SCAN+U with independent particles and r²SCAN+U's gap, at 589 nm; in size", "birefringence: r²SCAN+U with independent particles and r²SCAN+U's gap, at long wavelengths; in size", "electronic permittivity: r²SCAN+U with independent particles and r²SCAN+U's gap", "refractive index: r²SCAN+U with independent particles and r²SCAN+U's gap, at 589 nm", "refractive index: r²SCAN+U with independent particles and r²SCAN+U's gap, at long wavelengths"], "in_general": "Direct transitions are summed as independent particles, usually on r²SCAN's bands, and all are moved by one shift, to the chosen method's least direct gap. Excitons, local fields, phonons and spin–orbit coupling are left out. Abbe numbers are typically a quarter too high, and absorption near the edge is often only half the measured. The DFT code gives the shifted dielectric function and the gap's transitions, from few k-points, since it interpolates by k·p theory. Our own scripts work out the absorption, indices, Kane energy and a film's limiting efficiency under NREL's ASTM G173 spectrum."}, "values": {"photon_energy_at_which_absorption_reaches_1_per_μm_in_eV": "5.0 (1.12 eV above the gap)", "height_of_the_onset_of_absorption_above_the_band_gap_in_eV": 1.12, "Kane_energy_of_the_transition_across_the_least_direct_gap_in_eV": 0.0, "spread_of_the_onset_of_absorption_between_polarisations_in_eV": 0.01, "absorption_coefficient_at_589_nm_in_per_μm": 0, "limiting_solar_efficiency_of_a_film_500_nm_thick_in_%": 0.0, "refractive_index_at_589_nm": 1.55, "refractive_index_at_589_nm_if_that_lies_below_the_direct_gap": 1.55, "long-wave_refractive_index_by_independent_particles": 1.54, "electronic_permittivity_by_independent_particles": 2.36, "birefringence_at_589_nm": 0.002, "birefringence_at_589_nm_if_that_lies_below_the_direct_gap": 0.002, "long-wave_birefringence_by_independent_particles": 0.002, "Abbe_number": 53.1}, "structure": {"cell": {"a": 4.064}, "sites": [["K", "1a", 0, 0, 0], ["Co", "1b", 0.5, 0.5, 0.5], ["F", "3c", 0, 0.5, 0.5]], "relaxed_in": "r²SCAN+U (U = 2.3 eV on Co)", "starting_structure": "a measured one from the Crystallography Open Database"}, "notes_on_the_results": {"notes": ["Optical spectrum by independent particles, in the DFT code with r²SCAN+U, without excitons, local fields, phonons or spin–orbit coupling. The least direct gap is the same as in r²SCAN+U, 3.89 eV. That is also its band gap, to within 0.02 eV.", "The transition across r²SCAN+U's least direct gap is forbidden or nearly so: its Kane energy 2|p|²/m is under 0.01 eV. No transition at that point up to 3.0 eV higher has a mean Kane energy of 1 eV.", "Averaged over polarisations, absorption reaches 1 per μm (10⁴ cm⁻¹) at 5.00 eV, which is 1.12 eV above the band gap of 3.88 eV, and 10 per μm at 6.14 eV. At 589 nm (2.10 eV) there is none. Direct absorption that is under 1 per μm, but can still matter in a thick piece, begins at the least direct gap of 3.89 eV.", "The polarisations' onsets lie close together: their spread, from where one reaches 1 per μm to where all do, is 0.01 eV.", "Up to 11 eV, the mean ε₂ has peaks of 0.13 at 5.2 eV, 2.5 at 6.3 eV, 0.90 at 8.1 eV and 1.6 at 9.6 eV.", "With the ions held, the mean permittivity is 2.36 in the static limit, for a long-wave index of 1.54 and a birefringence of 0.002. At 589 nm the mean refractive index is 1.55, with a birefringence of 0.002. The mean index rises by 0.0104 from 656 to 486 nm, for an Abbe number of 53.1.", "So wide a gap takes little sunlight: a film 500 nm thick would have a limiting efficiency of 0.0%.", "In a magnet one shift for all transitions is crude, and those within an ion's own shell, which colour many such crystals, are missing. Its magnetic order, with its orbitals, has less symmetry than the printed crystal, and so adds to any difference between polarisations. Domains, or warmth, would average that part out."]}, "run_times": {"this_calculation": ["r²SCAN+U single point with independent-particle optics, 2 runs (10 atoms, 7×7×7 k-mesh, spin-polarised): 29 s (1 k-point for the optics, 28 empty bands) and 4.8 min (40 empty bands) on 4 vCPUs (AMD EPYC)."]}}